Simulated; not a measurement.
{"formula": "Cu3TaSe3S", "space_group": "R3m", "property": "second-order optical susceptibility", "method": {"name": "r²SCAN perturbation theory to third order, for the electrons at low frequency with the ions held", "program": "The DFT code, with our own scripts for the figures over directions", "known_error": "In our tests on 17 crystals with gaps over 1.5 eV in r²SCAN, a main entry was typically 15% from the one measured with infrared light and at worst 3 times it, in NaNO₂, and small entries were far rougher."}, "notes": ["The response has local fields but no excitons, and keeps r²SCAN's own gap, which is about 1.8 eV on its k-mesh, though a mesh can miss the band edges.", "d is half of χ⁽²⁾, in Voigt's notation with x along a and z along c. Symmetry, and Kleinman's at low frequency, gives the entries that aren't listed, and all change sign in the inverted crystal.", "A powder's d is Kurtz and Perry's root mean square over orientations, which ignores phase matching. The largest d is a size, without its sign.", "Copper's filled 3d levels lie too high in r²SCAN, which often makes the gap far too narrow, so the electrons' response may be several times too large.", "The values leave out spin–orbit coupling.", "The remaining notes are on the crystal's structure and ground state.", "r²SCAN puts Cu's and Ag's filled d levels too high, so such a compound's gap is typically 0.6 to 1.1 eV too narrow, and can close."], "values": {"powder_d_pm_per_V": 7.47, "largest_d_with_pump_and_harmonic_polarised_alike_pm_per_V": 10.2, "light_polarised_for_that_d": "at θ = 76° from z and φ = −30° from x", "d_pm_per_V": {"d33": -9.19, "d22": 8.93, "d31": 3.19}, "refractive_indices_for_light_polarised": {"across c": 2.537, "along c": 2.516}, "miller_ratio_pm_per_V": 0.047}, "structure": {"cell": {"a": 7.89, "c": 9.894}, "sites": [["Cu", "9b", 0.1637, 0.8363, 0], ["Ta", "3a", 0, 0, 0.1703], ["Se", "9b", 0.1689, 0.8311, 0.25], ["S", "3a", 0, 0, 0.9368]], "relaxed_in": "r²SCAN", "starting_structure": "a calculated one from the Materials Project"}, "ground_state": {"method": "r²SCAN", "program": "dft", "energy_above_hull_meV_per_atom": 0, "magnetic_order": "none"}, "notes_on_the_results": {"notes": ["Miller's ratio is the powder's d over the cube of the mean linear susceptibility. The run bounds its own numerical error at 0.01 pm/V in an entry of d."]}, "run_times": {"this_property": ["r²SCAN DFPT Raman tensors and χ⁽²⁾ with their ground state (8 atoms, 4×4×4 k-mesh, 6×6×6 k-mesh for the density and further k-points of its own for the field's response): 72 s on 16 vCPUs (AMD EPYC)."]}}